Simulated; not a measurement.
{"material": "Fm-3m TiC(100) on P6₃/mmc Ti(10-10)", "family": "joints between two conductors", "design": {"substrate": "Ti", "film": "TiC", "fit": 1}, "method": "One abrupt interface between two stoichiometric slabs in vacuum, at 0 K, with the film strained to the substrate. Indices are on the axes of each space group's standard setting. Each crystal was relaxed beforehand in r²SCAN+rVV10 in VASP. The learned potential PET-MAD ranked its faces and endings, and with D3 chose the arrangement, and but for magnetic metals and some other magnets set the film's thinning and inner displacements and each slab's far face, which DFT holds as they are. r²SCAN+rVV10 in our DFT code (PAW, 480 eV, dipole correction) relaxed up to 6 Å on each side of the interface, and the same atoms of each slab alone, for up to three pairs of endings. The values are those of the pair with the highest work of separation less the cost of its two cuts, which is the potential's less what the bare slabs gain in DFT.", "check_against_measurements": {"summary": "The works were compared with published values for 30 pairs. The 6 pairs of solid elements, whose values rest on estimated surface energies, were 0.27 J/m² off (root mean square), but the 24 of a metal on a carbide, nitride or boride, mostly measured as liquid drops and then raised by 28% (the median by which the solid metals' calculated surface energies exceed their liquids' measured surface tensions), were 1.3 J/m² too high on average, and their differences hardly beat predicting none (1.15 against 1.26 J/m²). The work functions of 41 faces, nearly all of elements, were 0.31 eV off, and 0.11 eV too low on average. Works between other compounds, and the distance, are unchecked. About a fifth of the library was added after this comparison: most of its magnets, ordered alloys and semimetals, every crystal of over 24 atoms, and those with Pr, Nd or a noble gas.", "properties": {"work of separation": {"bar": "missed, with an error in a change of 1.18 J/m², against a bar of 0.45 and 1.44 for predicting no change", "least_change_taken_as_resolved": "1.45 J/m²"}, "contact potential": {"bar": "missed, with an error in a change of 0.41 eV, against a bar of 0.30 and 0.82 for predicting no change", "least_change_taken_as_resolved": "0.45 eV"}}}, "warnings": ["Nothing tests how far the two crystals would react in time, or whether this interface could be grown. Other faces, endings or oxygen contents can give very different values."], "substrate": {"formula": "Ti", "space_group": "P6_3/mmc", "lattice_lengths_A": [2.93, 2.93, 4.638], "face": "(10-10)", "cells_in_the_ending": 1, "outer_planes_before_relaxing": "Ti, Ti at 0.8 Å, Ti at 2.5 Å", "bare_work_function_eV": 3.95}, "film": {"formula": "TiC", "space_group": "Fm-3m", "lattice_lengths_A": [4.326, 4.326, 4.326], "face": "(100)", "cells_in_the_ending": 1, "outer_planes_before_relaxing": "TiC, TiC at 2.2 Å", "on_the_relaxed_bare_face": "each element's outermost atom lies at a depth of 0.0 Å for C and 0.1 Å for Ti", "note": "The lattice lengths are the unstrained crystal's, and the bare levels the strained film's.", "bare_work_function_eV": 4.51}, "fit": "3 cells of TiC(100) on 2 of Ti(10-10), with [011] along [1-210], in 27.2 Å² and 56 atoms; the film is strained by +1.1% and −4.2% in the plane and +0.9% along its normal", "values": {"work_of_separation_J_per_m2": 3.95, "shortest_distance_across_A": 2.09, "contact_potential_eV": 0.56}, "standard_errors": {}, "definitions": {"work_of_separation_J_per_m2": "The energy to part the interface into two relaxed slabs, with the film still strained.", "shortest_distance_across_A": "The shortest distance between an atom of the substrate and one of the film.", "contact_potential_eV": "The film's work function less the substrate's, on the bare faces that join."}, "search": ["the learned potential PET-MAD, with D3's dispersion, relaxed 32 placings, and has a work of separation of 4.58 J/m² for this one", "Ti ends, before relaxing and in one cell of its face, in Ti, Ti at 0.8 Å, Ti at 2.5 Å", "TiC ends, before relaxing and in one cell of its face, in TiC, TiC at 2.2 Å"], "other_endings": [], "bonding": "shortest distance across 2.09 Å (C–Ti, the film's atom first); contacts within 1.17 times their covalent radii and 0.7 Å of both atoms' shortest: C–Ti 14.7 per nm² at 2.09–2.19 Å, Ti–Ti 3.7 per nm² at 3.15 Å", "structure": {"cell_A": [[2.93, 0.0, 0.0], [0.0, 9.275, 0.0], [0.0, 0.0, 38.4]], "symbols": "Ti Ti Ti Ti Ti Ti Ti Ti Ti Ti Ti Ti Ti Ti Ti Ti Ti Ti Ti Ti Ti C Ti C Ti C Ti C Ti C Ti C Ti C Ti C Ti C Ti C Ti C Ti C Ti C Ti C Ti C Ti C Ti C Ti C", "substrate_atoms": 20, "positions_from_the_learned_potential_A": [[2.92, 3.48, 7.36], [1.46, 1.16, 8.16], [1.46, 3.48, 9.75], [2.93, 1.16, 10.57], [2.93, 3.48, 12.26], [1.46, 1.16, 13.1], [1.45, 3.47, 14.67], [2.92, 1.12, 15.62], [2.89, 3.46, 16.98], [1.44, 1.34, 18.1], [2.92, 8.12, 7.36], [1.46, 5.8, 8.16], [1.46, 8.12, 9.75], [2.93, 5.8, 10.57], [2.93, 8.12, 12.26], [1.46, 5.8, 13.1], [1.45, 8.11, 14.95], [2.92, 5.82, 15.62], [2.91, 8.1, 17.68], [1.44, 5.55, 18.09], [1.45, 8.11, 30.93], [2.92, 0.39, 31.04], [2.92, 0.39, 28.82], [1.45, 8.11, 28.84], [1.45, 8.12, 26.67], [2.92, 0.38, 26.68], [2.92, 0.41, 24.52], [1.45, 8.11, 24.5], [1.45, 8.12, 22.48], [2.92, 0.35, 22.31], [2.91, 0.35, 20.27], [1.45, 8.14, 19.25], [1.45, 5.02, 30.93], [2.92, 6.57, 31.04], [2.92, 6.57, 28.82], [1.45, 5.02, 28.84], [1.45, 5.02, 26.67], [2.92, 6.57, 26.68], [2.92, 6.54, 24.52], [1.45, 5.02, 24.48], [1.45, 5.03, 22.3], [2.92, 6.6, 22.31], [2.92, 6.61, 20.26], [1.45, 5.11, 20.11], [1.45, 1.93, 30.93], [2.92, 3.48, 31.04], [2.92, 3.48, 28.82], [1.45, 1.93, 28.84], [1.45, 1.93, 26.67], [2.92, 3.48, 26.68], [2.92, 3.48, 24.48], [1.45, 1.94, 24.48], [1.45, 1.93, 22.3], [2.92, 3.48, 22.24], [2.92, 3.47, 20.11], [1.45, 1.85, 20.11]], "relaxed_positions_A": [[2.92, 3.48, 7.36], [1.46, 1.16, 8.16], [1.46, 3.48, 9.75], [2.93, 1.16, 10.57], [2.93, 3.48, 12.26], [1.46, 1.16, 13.1], [1.46, 3.48, 14.68], [2.92, 1.13, 15.63], [2.92, 3.48, 16.99], [1.45, 1.39, 18.1], [2.92, 8.12, 7.36], [1.46, 5.8, 8.16], [1.46, 8.12, 9.75], [2.93, 5.8, 10.57], [2.93, 8.12, 12.26], [1.46, 5.8, 13.1], [1.46, 8.12, 14.92], [2.92, 5.83, 15.63], [2.92, 8.12, 17.69], [1.45, 5.57, 18.1], [1.45, 8.11, 30.98], [2.92, 0.38, 31.08], [2.92, 0.39, 28.87], [1.45, 8.11, 28.89], [1.45, 8.11, 26.71], [2.92, 0.38, 26.72], [2.92, 0.41, 24.57], [1.45, 8.11, 24.55], [1.45, 8.11, 22.53], [2.92, 0.35, 22.34], [2.92, 0.36, 20.28], [1.45, 8.11, 19.32], [1.45, 5.02, 30.98], [2.92, 6.57, 31.08], [2.92, 6.57, 28.87], [1.45, 5.02, 28.89], [1.45, 5.02, 26.71], [2.92, 6.57, 26.72], [2.92, 6.54, 24.57], [1.45, 5.02, 24.52], [1.46, 5.02, 22.35], [2.92, 6.6, 22.34], [2.92, 6.6, 20.28], [1.46, 5.1, 20.14], [1.45, 1.93, 30.98], [2.92, 3.48, 31.08], [2.92, 3.48, 28.87], [1.45, 1.93, 28.89], [1.45, 1.93, 26.71], [2.92, 3.48, 26.72], [2.92, 3.48, 24.52], [1.45, 1.93, 24.52], [1.46, 1.94, 22.35], [2.92, 3.48, 22.29], [2.92, 3.48, 20.14], [1.46, 1.85, 20.14]], "largest_force_eV_per_A": 0.039}, "run_times": ["structure search with the learned potential PET-MAD and D3 (56 atoms): 85 s on 16 vCPUs (AMD EPYC).", "r²SCAN+rVV10 relaxation of a slab in our DFT code, 3 runs (20 to 56 atoms): 23 to 74 s each on 16 vCPUs (AMD EPYC).", "r²SCAN+rVV10 single point of a slab in our DFT code, 3 runs (20 to 56 atoms): 31 to 117 s each on 16 vCPUs (AMD EPYC, Intel Xeon)."]}